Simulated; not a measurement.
{"formula": "LaPdGa3Ge", "space_group": "I4mm", "property": "optical response and colour of a metal", "method": {"name": "r²SCAN", "program": "dft", "known_error": "In our tests on 21 metals, its reflectance near 633 nm missed the measured one by 4 percentage points in the median, but by 19 to 28 in copper, TiN and AuAl₂, and in an earlier test by 38 in VN."}, "notes": ["The spectrum is that of independent particles, without local fields or spin–orbit coupling. The free electrons' damping isn't calculated, but taken as 0.1 eV. The transitions between bands are smeared by 0.1 eV, and their lifetimes, which would smooth peaks and dips, are left out.", "A reflectance is a flat surface's at normal incidence, and the colour is that of its mirror reflection in daylight. They and ε are means over polarisations. The film is free-standing and has that mean ε, and the sunlight is AM1.5G. The sphere is far smaller than the wavelength, and a value for a range is a mean over photon energy. The dip is the lowest clear local minimum from 390 to 750 nm, and its place is only rough.", "r²SCAN misplaces the f levels of La, so the transitions from or to them are unreliable.", "The lowest plasmon is taken as the first energy at which ε₁ rises through zero with an ε₂ under 2, or under 5 if that zero is sharp. The strongest peak of energy loss can lie far higher. Over 8 eV ε₁ often grazes zero, so the plasmon can be many eV wide, and another zero could have counted. Its energy hasn't been tested against measurement."], "values": {"unscreened_plasma_energy_of_free_electrons_eV": 4.04, "least_unscreened_plasma_energy_over_polarisations_eV": 2.56, "polarisation_of_plasmon_and_onset": "across c", "lowest_plasmon_eV": 13.98, "interband_onset_eV": null, "reflectance_percent": {"450 nm": 58, "550 nm": 57, "633 nm": 53, "650 nm": 53}, "permittivity_at_633_nm": {"ε1": 3.3, "ε2": 22}, "dip_in_reflectance": {"wavelength_nm": 720, "reflectance_percent": 52}, "interband_ε2": {"0.5 eV": 74, "0.75 eV": 57, "1 eV": 38, "1.25 eV": 22, "1.5 eV": 21, "2 eV": 23, "3 eV": 15, "5 eV": 6.8}, "colour_CIELAB": {"L*": 80, "a*": -2, "b*": -1, "C*": 2}, "sunlight_absorbed_by_an_opaque_piece_percent": 39, "daylight_through_a_10_nm_film_percent": 19, "width_of_hyperbolic_range_eV": 0.0, "absorption_of_a_small_sphere_in_water_um2_per_um3": {"400 to 700 nm": 13, "700 to 1350 nm": 5.8}, "mean_interband_ε2_from_800_to_2500_nm": 39}, "structure": {"cell": {"a": 4.355, "c": 25.547}, "sites": [["La", "2a", 0, 0, 0], ["La", "2a", 0, 0, 0.2919], ["Pd", "2a", 0, 0, 0.145], ["Pd", "2a", 0, 0, 0.8544], ["Ga", "4b", 0, 0.5, 0.0893], ["Ga", "4b", 0, 0.5, 0.1954], ["Ga", "4b", 0, 0.5, 0.401], ["Ge", "2a", 0, 0, 0.4702], ["Ge", "2a", 0, 0, 0.7591]], "relaxed_in": "r²SCAN", "starting_structure": "a calculated one, made by putting other elements into a structure from the Materials Project or the Crystallography Open Database and relaxing it with the learned potential PET-OMat"}, "ground_state": {"method": "r²SCAN", "program": "dft", "energy_above_hull_meV_per_atom": 51, "magnetic_order": "none"}, "notes_on_the_results": {"notes": ["The free electrons' plasma energy is 4.04 eV (4.6 across c and 2.6 along c). The plasmon is given for light polarised across c, where the crystal conducts best. That polarisation's ε₁ first rises through zero at 1.69 eV, but with an ε₂ of 16 that is too damped to count as a plasmon. The lowest zero that is sharp, or has little loss, is the plasmon at 13.98 eV.", "For light polarised across c, the ε₂ of the transitions between bands is already over 1 at 0.3 eV, the lowest energy that is looked at, so no onset is given. A clear window, in which it stays under 1 just above the plasmon, is looked for only where the plasmon lies under 5 eV.", "At 633 nm, depending on the polarisation, it reflects 51% across c and 58% along c, a contrast of 7 points.", "The absorption of a small sphere of it in water has no strong, clear peak between 0.5 and 5 eV, but rises to 79 μm² per μm³ by 5 eV. The sphere's plasmon needs ε₁ near −3.5 and a small ε₂.", "From 1.19 eV to 1.68 eV, ε₁ is negative for one polarisation and positive for another, and that is the widest of several such stretches. But to count as hyperbolic it has to be larger in size than ε₂ in both, and no such range is 0.05 eV wide. Within that stretch it comes nearest at 1.36 eV, where ε is −10 + 20i across c and 6.9 + 29i along c."]}, "run_times": {"this_property": ["r²SCAN single point with independent-particle optics (12 atoms, 256 k-points, 128-point k-mesh for the optics, 188 bands, k·p interpolation between the k-points): 2.5 min on 4 vCPUs (AMD EPYC)."]}}